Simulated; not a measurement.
{"formula": "Cs2NpO2S2", "space_group": "C2/m", "property": "effective masses", "method": {"name": "r²SCAN+rVV10 without spin–orbit coupling or phonons, as the bare bands' conductivity masses, averaged over each edge's carriers at 300 K", "program": "The DFT code and BoltzTraP2 26.3.1"}, "notes": ["A carrier's mass is the harmonic mean over directions.", "The distance to the next band is the least at one k-point, among the states within 0.1 eV of the edge.", "The masses are averaged over magnetic domains.", "The moments are held in their order, which a real crystal may have lost at 300 K. Another order, even of nearly the same energy, can halve or double a heavy mass.", "Values are capped at 50 mₑ. A heavier mass is only rough, and the interpolation's noise can make it far too light.", "In reality an actinide's 5f bands are much changed by spin–orbit coupling and by correlation, which are left out, so the figures for any edge that is made of them are only a rough guide.", "The remaining notes are on the crystal's structure and ground state.", "A partly filled 5f shell has several states in r²SCAN, and a calculation can end in one that is up to 0.1 eV per atom above the lowest, with another gap and another ranking of the magnetic orders.", "The ground state's moments on neptunium are the spins alone, without the orbital moments that spin–orbit coupling brings. The real moments on neptunium, and their order, may be quite different, or they may vanish.", "r²SCAN puts the filled 5f levels of neptunium too high and the empty ones too low, so the real gap may be much wider than r²SCAN's.", "With spin–orbit coupling a gap in r²SCAN+rVV10 is usually too narrow, so it needn't be nearer the real one than the gap without.", "r²SCAN+rVV10 can choose the wrong magnetic order, or give one to a crystal that really has none."], "caution": "Some of these results are doubtful; see the notes after them.", "values": {"electron_mass_mₑ": 4.4, "electron_masses_by_direction_mₑ": {"along b": 1.5, "along c": 39, "normal to the bc plane": "over 50"}, "electron_density_of_states_mass_mₑ": 9.6, "effective_density_of_conduction_states_at_300_K_per_cm3": 7.4e+20, "distance_to_the_next_conduction_band_of_its_spin_eV": 0.0, "hole_mass_mₑ": 43, "hole_masses_by_direction_mₑ": {"at 7° from a": 20, "along b": "over 50", "at 7° from the normal to the ab plane": "over 50"}, "hole_density_of_states_mass_mₑ": 18, "effective_density_of_valence_states_at_300_K_per_cm3": 2e+21, "distance_to_the_next_valence_band_of_its_spin_eV": 0.03}, "structure": {"cell": {"a": 13.367, "b": 4.102, "c": 7.796, "beta": 118.85}, "sites": [["Cs", "4i", 0.1753, 0, 0.6882], ["Np", "2a", 0, 0, 0], ["O", "4i", 0.1487, 0, 0.0609], ["S", "4i", 0.4599, 0, 0.7472]], "relaxed_in": "r²SCAN+rVV10", "starting_structure": "a calculated one from the Alexandria database"}, "ground_state": {"method": "r²SCAN+rVV10", "program": "dft", "energy_above_hull_meV_per_atom": 47, "magnetic_order": "antiferromagnetic"}, "notes_on_the_results": {"notes": ["Electrons: 1.52 mₑ along b, 39.4 along c and 1100 normal to the bc plane, with a harmonic mean of 4.38. Their density-of-states mass, with all bands and valleys, is 9.57 mₑ. At the edge's own wavevector, the next band of its spin lies 0.08 eV higher. Among the states within 0.1 eV of the edge, that vertical distance falls to zero.", "Holes: 20.5 mₑ at 7° from a, 76 along b and 120 at 7° from the normal to the ab plane, with a harmonic mean of 42.5. Their density-of-states mass, with all bands and valleys, is 18.3 mₑ. At the edge's own wavevector, the next band of its spin lies 0.07 eV lower. Among the states within 0.1 eV of the edge, that vertical distance falls to about 0.03 eV.", "The gap of these bands, 1.25 eV, is well under HSE06's, 2.16, so their edges may be other states than the real ones, or have other shapes.", "The magnetic cell is twice as large as the crystal's primitive cell. That folds the bands, so the next band can be the same one, brought from another wavevector."], "on_the_method": {"known_error": "We have no test on magnets or on bands as narrow as its electrons' and holes', whose masses depend strongly on the functional, and whose real carriers often hop as small polarons."}}, "run_times": {"this_property": ["r²SCAN+rVV10 single point with band energies, 5 runs (14 atoms, 144 k-points, spin-polarised): from 1.7 min to 2.2 min (both of those: bands at 320 k-points) on 16 vCPUs, summing to 9.7 min.", "BoltzTraP2, band interpolation and Boltzmann transport (14 atoms, 18 bands, 611 irreducible k-points): 10 s on 4 vCPUs (Intel Xeon).", "Together these used 2.6 vCPU-hours."]}}